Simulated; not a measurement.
{"formula": "Mg", "space_group": "P6_3/mmc", "property": "the elastic constants, and the bulk, shear and Young's moduli", "method": {"name": "small strains, starting from the crystal as relaxed in LDA", "program": "our DFT code", "run_in": "LDA", "as_run": ["Our DFT code strained the relaxed crystal, in LDA."], "in_general": "The cell is strained slightly along each independent direction, its atoms are relaxed, and the elastic constants are read from the stresses, in the ground state's own method and magnetic order. The moduli are Hill's means for a dense polycrystal at 0 K. They say how a perfect crystal gives at first, and nothing of when it yields or breaks. Our DFT code, VASP or ABINIT gives the forces and stresses, and our own scripts fit the constants to them. Outside our DFT code they also relax the atoms, and they correct VASP's stress for its cutoff."}, "notes": ["Our DFT code strained the relaxed crystal, in LDA."], "values": {"bulk_modulus_in_GPa": 40, "shear_modulus_in_GPa": 20, "Young's_modulus_in_GPa": 51}, "structure": {"cell": {"a": 3.132, "c": 5.087}, "sites": [["Mg", "2c", "1/3", "2/3", 0.25]], "relaxed_in": "LDA", "starting_structure": "a measured one from the Crystallography Open Database"}, "notes_on_the_results": {"notes": ["Elastic constants in GPa (atoms relaxed under strains of about 2%, x along a and y in the plane of a and b): C₁₁ = 67.0, C₁₂ = 30.4, C₁₃ = 23.5, C₃₃ = 71.2, C₄₄ = 19.6.", "A polycrystal, by Hill's mean: bulk modulus 40.0 GPa, shear modulus 19.9 GPa, Young's modulus 51.2 GPa, Poisson's ratio 0.29."]}, "run_times": {"this_calculation": ["Our DFT code, LDA relaxation in a fixed cell for the elastic constants, 2 runs (2 atoms, 10,816 k-points, 1 step): 3 s each on 4 vCPUs (AMD EPYC).", "Our DFT code, LDA relaxation in a fixed cell for the elastic constants, 2 runs (2 atoms, 10,816 k-points, 3 steps): 9 to 15 s each on 16 vCPUs.", "Together these used 6.8 vCPU-minutes."]}}